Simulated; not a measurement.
{"formula": "C8H16MnN8O6", "space_group": "P2_1/c", "property": "magnetic ordering temperature, exchange couplings and magnons", "method": {"name": "r²SCAN+rVV10 fit to collinear orders' energies, with a classical Monte Carlo", "program": "The DFT code and UppASD 6.0.2", "known_error": "On insulators in our tests, it came within a quarter of the measured ordering temperature for 8 of 17, and was mostly too high."}, "notes": ["These values belong to the calculated collinear order, which may well not be the real one, and another order would have others.", "The couplings are from the energies of collinear orders, with the relaxed crystal held. 10 runs were made, in cells of up to 156 atoms. The k-meshes have 6 to 12 points.", "The model leaves out anisotropy, which can hold a collinear order against a small gain.", "The Curie–Weiss temperature is much rougher than an ordering temperature, and can have the wrong sign where couplings compete.", "A coupling's neighbours are the number of such pairs that an atom of its first site has, on average.", "With the same couplings, quantum spins S would have mean-field and Curie–Weiss temperatures (S + 1)/S times as large as these classical ones.", "For Cr, Mn, Fe and Ni, r²SCAN's couplings are about 1.2 to 2.2 times too strong (judging by Alaei et al., arXiv:2504.15764). Classical spins order too low, which partly hides that in the temperature.", "The remaining notes are on the crystal's structure and ground state.", "Without a U, the gap in r²SCAN+rVV10 of a compound with moments on an open d shell can be several times too narrow.", "r²SCAN+rVV10 can choose the wrong magnetic order, or give one to a crystal that really has none."], "caution": "Some of these results are doubtful; see the notes after them.", "structure": {"cell": {"a": 4.907, "b": 13.444, "c": 11.771, "beta": 108.7}, "sites": [["Mn", "2a", 0, 0, 0], ["C", "4e", 0.1964, 0.1219, 0.6177], ["C", "4e", 0.3492, 0.0595, 0.5573], ["C", "4e", 0.4258, 0.538, 0.096], ["C", "4e", 0.4251, 0.0967, 0.4606], ["O", "4e", 0.1324, 0.5591, 0.3515], ["O", "4e", 0.3086, 0.595, 0.6203], ["O", "4e", 0.3302, 0.1143, 0.0168], ["N", "4e", 0.0403, 0.6703, 0.7693], ["N", "4e", 0.0195, 0.2484, 0.6771], ["N", "4e", 0.068, 0.0897, 0.6955], ["N", "4e", 0.1671, 0.2208, 0.6051], ["H", "4e", 0.0588, 0.6269, 0.3233], ["H", "4e", 0.0943, 0.511, 0.2828], ["H", "4e", 0.2441, 0.6388, 0.6742], ["H", "4e", 0.279, 0.1799, 0.0455], ["H", "4e", 0.372, 0.5671, 0.1719], ["H", "4e", 0.3636, 0.1719, 0.4291], ["H", "4e", 0.4664, 0.6233, 0.5979], ["H", "4e", 0.5148, 0.0933, 0.0754]], "relaxed_in": "r²SCAN+rVV10", "starting_structure": "a measured one from the Crystallography Open Database"}, "values": {"curie_temperature_K": null, "mean_field_temperature_K": null, "curie_weiss_temperature_K": -0.49, "model_keeps_the_order": false, "magnon_bandwidth_meV": null, "mean_spins_with_what_they_induce_μB": {"Mn": 5.0}, "chief_couplings": [{"pair": "Mn–Mn", "distance_Å": 4.91, "neighbours": 2, "J_meV": -0.07}, {"pair": "Mn–Mn", "distance_Å": 8.93, "neighbours": 4, "J_meV": 0.0}, {"pair": "Mn–Mn", "distance_Å": 9.24, "neighbours": 4, "J_meV": 0.0}]}, "ground_state": {"method": "r²SCAN+rVV10", "program": "dft", "energy_above_hull_meV_per_atom": 189, "magnetic_order": "ferromagnetic", "kind_of_order_is_decided_in_this_method": false}, "notes_on_the_results": {"notes": ["They are fitted to E = −Σ J e·e over pairs of unit vectors, so a positive J favours parallel spins. There are 3 couplings, out to 9.2 Å, which take in those of longer bonds. The fit misses the energies by 0.00 meV per spin, where those energies span 0.13 meV per spin. One of the orders lies 0.13 meV per spin below the calculated order.", "All of one atom's couplings add up to: Mn −0.13 meV.", "Cooled in UppASD, the model ends in another collinear order, 0.13 meV per spin below this order. In that state the Mn–Mn pairs at 4.91 Å that are parallel in this order have a mean cosine of −1.00, and the Mn–Mn pairs at 9.24 Å that are parallel in this order have a mean cosine of −1.00.", "In a classical Monte Carlo (UppASD) the cooled state orders at 0.09 K, against 0.51 K in mean field. Since that state isn't the collinear order that was calculated, neither of its temperatures is given as a value.", "The remaining notes are on the crystal's structure and ground state.", "Its volume ends 5% smaller than in the measured structure from which it began. The calculation leaves out thermal and zero-point expansion.", "The magnetic order is undecided, since the lowest states are too close to rank with confidence."]}, "run_times": {"this_property": ["r²SCAN+rVV10 single point, 10 runs (spin-polarised): from 22 s (156 atoms, 6 k-points) to 75 s (156 atoms, 8 k-points) on 16 vCPUs (Intel Xeon), summing to 6.4 min.", "UppASD, classical Heisenberg Monte Carlo temperature scan with the model's ground state (2 spins and 10 couplings per cell, supercells of some thousands of spins): 30 s on 16 vCPUs (AMD EPYC).", "Together these used 1.8 vCPU-hours."]}}